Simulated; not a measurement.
{"series": "H_i in monolayer MoS₂", "what_changes": "the biaxial strain", "about": "These values are gathered from the members' own records, and the series may have further members that aren't given here. A pair of members is compared in the methods that have both. The methods disagree on it if two put it in opposite orders, each by more than any stated margin, and it's otherwise too close to tell if one is within that margin. Signs are counted likewise. A percentage is null where the mean size is within the margin. Agreement between methods doesn't show that they're right.", "quantities": [{"quantity": "the neutral defect's formation energy, with every element from its own phase, in eV", "methods_and_checks": ["Plane-wave DFT, of single defects or pairs in free-standing monolayers, in cells of 72 to 252 sites at Γ, with no spin–orbit coupling. Each charge's lowest shape and spin was searched for, and charged cells are corrected to a lone defect. HSE06, r²SCAN+rVV10 and rev-vdW-DF2 are relaxed on their own lattices. The screened hybrid, whose exact exchange follows the sheet's screening, is a single point on HSE06's structure. X_Y is X on a site of Y, v a vacancy, ad an adatom and i an interstitial. The levels missed their lab check, by about 15% of the gap against 12 that were measured on substrates, and ordered those no better than chance. HSE06's type of doping was right in 24 of 26 cases. No formation energy was checked against a measurement."], "members": [{"member": "-2%", "note": "At the charge 0 the same atoms were 0.3 eV lower as another defect, in HSE06, which isn't counted.", "HSE06": 2.02, "r²SCAN+rVV10": 1.9, "rev-vdW-DF2": 1.86}, {"member": "0%", "note": "At the charge 0 the same atoms were 0.2 eV lower as another defect, in HSE06, which isn't counted.", "HSE06": 1.85, "r²SCAN+rVV10": 1.76, "rev-vdW-DF2": 1.76}, {"member": "+2%", "note": "The defect overlaps its images, so this value depends on the cell's size. In r²SCAN+rVV10 it moves by +0.15 eV from Γ to the zone's boundary. In r²SCAN+rVV10 and rev-vdW-DF2 a carrier spreads over the cell, unlike in HSE06. At the charge 0 the same atoms were 0.2 eV lower as another defect, in HSE06, which isn't counted.", "HSE06": 1.66, "r²SCAN+rVV10": 1.53, "rev-vdW-DF2": 1.54}, {"member": "+4%", "note": "A carrier spreads over the cell, so this value depends on the cell's size. In r²SCAN+rVV10 it moves by +0.21 eV from Γ to the zone's boundary. At the charge 0 the same atoms were 0.2 eV lower as another defect, in HSE06, which isn't counted.", "HSE06": 1.42, "r²SCAN+rVV10": 1.28, "rev-vdW-DF2": 1.3}], "agreement": {"margin": 0.1, "all methods": {"on_each_member's_sign": {"agree": 4, "disagree": 0}, "on_each_pair's_order": {"agree": 5, "disagree": 0, "too_close_to_tell": 1}}, "r²SCAN+rVV10 against HSE06": {"on_each_member's_sign": {"agree": 4, "disagree": 0}, "on_each_pair's_order": {"agree": 6, "disagree": 0}, "mean_difference": -0.12, "mean_absolute_difference_as_percent_of_the_mean_size": 6.9, "mean_absolute_difference_in_changes_between_members_as_percent_of_their_mean_size": 8.0}, "rev-vdW-DF2 against HSE06": {"on_each_member's_sign": {"agree": 4, "disagree": 0}, "on_each_pair's_order": {"agree": 5, "disagree": 0, "too_close_to_tell": 1}, "mean_difference": -0.122, "mean_absolute_difference_as_percent_of_the_mean_size": 7.1, "mean_absolute_difference_in_changes_between_members_as_percent_of_their_mean_size": 10.6}}}, {"quantity": "the (+1/0) level, in eV above the middle of each method's own gap", "methods_and_checks": ["Plane-wave DFT, of single defects or pairs in free-standing monolayers, in cells of 72 to 252 sites at Γ, with no spin–orbit coupling. Each charge's lowest shape and spin was searched for, and charged cells are corrected to a lone defect. HSE06, r²SCAN+rVV10 and rev-vdW-DF2 are relaxed on their own lattices. The screened hybrid, whose exact exchange follows the sheet's screening, is a single point on HSE06's structure. X_Y is X on a site of Y, v a vacancy, ad an adatom and i an interstitial. The levels missed their lab check, by about 15% of the gap against 12 that were measured on substrates, and ordered those no better than chance. HSE06's type of doping was right in 24 of 26 cases. No formation energy was checked against a measurement."], "members": [{"member": "-2%", "note": "HSE06's gap is 2.50 eV. At the charge 0 the same atoms were 0.3 eV lower as another defect, in HSE06, which isn't counted.", "HSE06": 0.31, "screened hybrid": 0.33, "r²SCAN+rVV10": 0.29, "rev-vdW-DF2": 0.29}, {"member": "0%", "note": "HSE06's gap is 2.22 eV. At the charge 0 the same atoms were 0.2 eV lower as another defect, in HSE06, which isn't counted.", "HSE06": 0.37, "screened hybrid": 0.4, "r²SCAN+rVV10": 0.34, "rev-vdW-DF2": 0.33}, {"member": "+2%", "note": "HSE06's gap is 1.75 eV. The defect overlaps its images, so this value depends on the cell's size. In r²SCAN+rVV10 it moves by +0.15 eV from Γ to the zone's boundary. In r²SCAN+rVV10, rev-vdW-DF2 and r²SCAN+rVV10 with spin–orbit coupling a carrier spreads over the cell, unlike in HSE06. At the charge 0 the same atoms were 0.2 eV lower as another defect, in HSE06, which isn't counted.", "HSE06": 0.3, "screened hybrid": 0.32, "r²SCAN+rVV10": 0.19, "rev-vdW-DF2": 0.21}, {"member": "+4%", "note": "HSE06's gap is 1.29 eV. A carrier spreads over the cell, so this is a shallow, band-like level whose depth is mostly set by the cell's size, above all in the screened hybrid. In r²SCAN+rVV10 it moves by +0.20 eV from Γ to the zone's boundary. At the charge 0 the same atoms were 0.2 eV lower as another defect, in HSE06, which isn't counted.", "HSE06": 0.14, "screened hybrid": 0.15, "r²SCAN+rVV10": 0.01, "rev-vdW-DF2": 0.04}], "agreement": {"margin": 0.1, "all methods": {"on_each_member's_sign": {"agree": 3, "disagree": 0, "too_close_to_tell": 1}, "on_each_pair's_order": {"agree": 3, "disagree": 0, "too_close_to_tell": 3}}, "screened hybrid against HSE06": {"on_each_member's_sign": {"agree": 4, "disagree": 0}, "on_each_pair's_order": {"agree": 3, "disagree": 0, "too_close_to_tell": 3}, "mean_difference": 0.02, "mean_absolute_difference_as_percent_of_the_mean_size": 7.1, "mean_absolute_difference_in_changes_between_members_as_percent_of_their_mean_size": 8.6}, "r²SCAN+rVV10 against HSE06": {"on_each_member's_sign": {"agree": 3, "disagree": 0, "too_close_to_tell": 1}, "on_each_pair's_order": {"agree": 3, "disagree": 0, "too_close_to_tell": 3}, "mean_difference": -0.0725, "mean_absolute_difference_as_percent_of_the_mean_size": 25.9, "mean_absolute_difference_in_changes_between_members_as_percent_of_their_mean_size": 58.6}, "rev-vdW-DF2 against HSE06": {"on_each_member's_sign": {"agree": 3, "disagree": 0, "too_close_to_tell": 1}, "on_each_pair's_order": {"agree": 3, "disagree": 0, "too_close_to_tell": 3}, "mean_difference": -0.0625, "mean_absolute_difference_as_percent_of_the_mean_size": 22.3, "mean_absolute_difference_in_changes_between_members_as_percent_of_their_mean_size": 41.4}}}, {"quantity": "the (0/-1) level, in eV above the middle of each method's own gap", "methods_and_checks": ["Plane-wave DFT, of single defects or pairs in free-standing monolayers, in cells of 72 to 252 sites at Γ, with no spin–orbit coupling. Each charge's lowest shape and spin was searched for, and charged cells are corrected to a lone defect. HSE06, r²SCAN+rVV10 and rev-vdW-DF2 are relaxed on their own lattices. The screened hybrid, whose exact exchange follows the sheet's screening, is a single point on HSE06's structure. X_Y is X on a site of Y, v a vacancy, ad an adatom and i an interstitial. The levels missed their lab check, by about 15% of the gap against 12 that were measured on substrates, and ordered those no better than chance. HSE06's type of doping was right in 24 of 26 cases. No formation energy was checked against a measurement."], "members": [{"member": "-2%", "note": "HSE06's gap is 2.50 eV. At the charge 0 the same atoms were 0.3 eV lower as another defect, in HSE06, which isn't counted.", "HSE06": 1.2, "screened hybrid": 1.2, "r²SCAN+rVV10": 1.15, "rev-vdW-DF2": 1.11}, {"member": "0%", "note": "HSE06's gap is 2.22 eV. The defect overlaps its images, so this value depends on the cell's size. In r²SCAN+rVV10 it moves by +0.14 eV from Γ to the zone's boundary. At the charge 0 the same atoms were 0.2 eV lower as another defect, in HSE06, which isn't counted.", "HSE06": 1.25, "screened hybrid": 1.26, "r²SCAN+rVV10": 1.12, "rev-vdW-DF2": 1.12}, {"member": "+2%", "note": "No such level was found in or near the gap."}, {"member": "+4%", "note": "No such level was found in or near the gap."}], "agreement": {"margin": 0.1, "all methods": {"on_each_member's_sign": {"agree": 2, "disagree": 0}, "on_each_pair's_order": {"agree": 0, "disagree": 0, "too_close_to_tell": 1}}, "screened hybrid against HSE06": {"on_each_member's_sign": {"agree": 2, "disagree": 0}, "on_each_pair's_order": {"agree": 0, "disagree": 0, "too_close_to_tell": 1}, "mean_difference": 0.005, "mean_absolute_difference_as_percent_of_the_mean_size": 0.4, "mean_absolute_difference_in_changes_between_members_as_percent_of_their_mean_size": null}, "r²SCAN+rVV10 against HSE06": {"on_each_member's_sign": {"agree": 2, "disagree": 0}, "on_each_pair's_order": {"agree": 0, "disagree": 0, "too_close_to_tell": 1}, "mean_difference": -0.09, "mean_absolute_difference_as_percent_of_the_mean_size": 7.3, "mean_absolute_difference_in_changes_between_members_as_percent_of_their_mean_size": null}, "rev-vdW-DF2 against HSE06": {"on_each_member's_sign": {"agree": 2, "disagree": 0}, "on_each_pair's_order": {"agree": 0, "disagree": 0, "too_close_to_tell": 1}, "mean_difference": -0.11, "mean_absolute_difference_as_percent_of_the_mean_size": 9.0, "mean_absolute_difference_in_changes_between_members_as_percent_of_their_mean_size": null}}}]}